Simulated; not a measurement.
{"formula": "Mg3Te2Se", "space_group": "Cc", "property": "doping limits", "method": {"name": "r²SCAN+rVV10 supercells of the charged native defects, at one k-point, corrected for their size, and set against HSE06's band edges", "program": "VASP 6.6.1, with our DFT code for the band edges and the permittivity, and pydefect 0.10.1 for the correction", "known_error": "Where two crystals' limits differed by 0.75 eV or more, the one with the lower value had reached the higher measured carrier density in 26 of 26 p-type pairs, mostly against three oxides, and 36 of 47 n-type ones, and in wide gaps the limits can be too hopeful by 0.7 eV or more."}, "notes": ["The limits are from vacancies of Mg, Te and Se; interstitial Mg, Te and Se; the antisites Se on Mg, Te on Mg, Mg on Se and Mg on Te. Net charges are in brackets, with any spin. With its electrons paired, each is taken at its usual charges, or, if it has none, at growing charges of both signs, up to one that is too great for it, and beyond 4 only as far as its ions' full charges lead. Unpaired electrons are tried where one of those states has a level for them. A listed state needn't be the defect's stable one anywhere in the gap, and at a high charge may include carriers that the host traps beside it. The supercell has 48 atoms, and its images lie 11.7 Å apart. There, at one mean-value k-point, away from Γ, VASP relaxed 94 defect structures with PBEsol, and then, with r²SCAN+rVV10, each defect's best at each charge that it held. A relaxation stops, often at its first step in the second functional, once it is predicted to gain under 4 meV more in the first or 8 meV in the second, and that gain is counted. One that runs out of steps may have up to 50 meV left. The size correction (after Kumagai and Oba) uses a static permittivity of 7.1.", "A limit is the Fermi level at which the first of these native defects costs nothing, and says nothing of whether a dopant dissolves or is shallow.", "The remaining notes are on the crystal's structure and ground state.", "The gap in r²SCAN+rVV10 is typically 20 to 30% too narrow, by our tests.", "With spin–orbit coupling a gap in r²SCAN+rVV10 is usually too narrow, so it needn't be nearer the real one than the gap without."], "caution": "Some of these results are doubtful; see the notes after them.", "values": {"host_band_gap_eV": 3.2, "p_type_limit_above_valence_band_eV": 0.31, "n_type_limit_below_conduction_band_eV": -0.3, "growth_for_these_limits": "the best for each doping"}, "structure": {"cell": {"a": 7.672, "b": 13.301, "c": 7.658, "beta": 109.33}, "sites": [["Mg", "4a", 0, 0.0735, 0], ["Mg", "4a", 0.0055, 0.239, 0.5225], ["Mg", "4a", 0.0302, 0.416, 0.023], ["Te", "4a", 0.3851, 0.0843, 0.1393], ["Te", "4a", 0.3874, 0.254, 0.6392], ["Se", "4a", 0.3868, 0.4202, 0.1406]], "relaxed_in": "r²SCAN+rVV10", "starting_structure": "a calculated one from the Alexandria database"}, "ground_state": {"method": "r²SCAN+rVV10", "program": "our DFT code", "energy_above_hull_meV_per_atom": 18, "magnetic_order": "none"}, "notes_on_the_results": {"notes": ["Aligned by the mean electrostatic potential, HSE06's valence-band top lies 0.29 eV below r²SCAN+rVV10's, and its conduction-band bottom 0.01 eV below r²SCAN+rVV10's, whose gap is 2.93 eV with the supercell's settings. These values leave out spin–orbit coupling, which narrows the ground state's gap by 0.19 eV. The chemical potentials are bounded by the crystal's competing phases, calculated in our DFT code with r²SCAN+rVV10 at 0 K. Any lower form of its own formula is ignored. These energies put the crystal 18 meV per atom above its competing phases of other formulas, which is within the functional's error, so it is taken as level with them, which narrows the chemical potentials' range or fixes them.", "p-type limit: 0.31 eV, counted from the valence-band top into the gap. With the Fermi level there, interstitial Mg (2+) costs nothing. This is with chemical potentials, counted from the elements at 0 K, of −1.97 eV for Mg, −0.09 eV for Te and −0.98 eV for Se, in equilibrium with solid MgSe from the Materials Project, solid MgTe from the Materials Project and solid MgTe₂ from the Materials Project.", "In that growth, with the Fermi level at the valence-band top, the formation energies, in the order in which the donors would pin it, are −0.62 eV for interstitial Mg (2+), 0.44 eV for Te on Mg (2+), 0.63 eV for the Te vacancy (2+), 0.77 eV for the Se vacancy (2+), 1.68 eV for Mg on Te (4+), 1.85 eV for Mg on Se (4+), 2.13 eV for Mg on Te (3+, spin 1/2), 1.64 eV for Se on Mg (2+), 2.48 eV for Mg on Se (3+, spin 1/2), 0.86 eV for Te on Mg (+, spin 1/2), 2.84 eV for Mg on Te (2+), 2.88 eV for Mg on Se (2+), 1.95 eV for Se on Mg (+, spin 1/2), 2.31 eV for the Se vacancy (+, spin 1/2), 3.20 eV for the Te vacancy (+, spin 1/2), 4.63 eV for Mg on Se (+, spin 1/2) and 4.99 eV for Mg on Te (+, spin 1/2). For Se on Mg (4+) and a lower form of Mg on Te (4+) there is only a rough estimate from PBEsol, by which each would pin the Fermi level later. Interstitial Mg (2+) has 1 Se at 2.59 Å and 3 Te at 2.74 Å.", "n-type limit: −0.30 eV, counted from the conduction-band bottom into the gap, and so inside the band. Only with the Fermi level there would the Mg vacancy (2−) cost nothing. In a gap this wide, the error in that edge leaves it open whether n-type doping is hindered. This is with chemical potentials, counted from the elements at 0 K, of 0.00 eV for Mg, −2.06 eV for Te and −2.95 eV for Se, in equilibrium with elemental Mg, solid MgSe from the Materials Project and solid MgTe from the Materials Project.", "In that growth, with the Fermi level at the conduction-band bottom, the formation energies, in the order in which the acceptors would pin it, are 0.61 eV for the Mg vacancy (2−), 1.81 eV for the Te vacancy (2−), 1.84 eV for the Se vacancy (2−), 2.93 eV for the Se vacancy (3−, spin 1/2), 2.29 eV for interstitial Se (2−), 5.10 eV for Mg on Te (4−), 3.96 eV for Mg on Te (3−, spin 1/2), 5.41 eV for Se on Mg (4−), 4.31 eV for Mg on Se (3−, spin 1/2), 5.78 eV for Mg on Se (4−), 1.45 eV for the Se vacancy (−, spin 1/2), 3.01 eV for Mg on Te (2−), 1.57 eV for the Te vacancy (−, spin 1/2), 4.82 eV for Se on Mg (3−, spin 1/2), 3.26 eV for Mg on Se (2−), 3.56 eV for interstitial Te (2−), 4.20 eV for Se on Mg (2−), 2.23 eV for the Mg vacancy (−, spin 1/2), 2.75 eV for Mg on Te (−, spin 1/2), 2.90 eV for Mg on Se (−, spin 1/2), 3.24 eV for interstitial Se (−, spin 1/2), 4.07 eV for interstitial Te (−, spin 1/2) and 5.44 eV for Se on Mg (−, spin 1/2). Where a defect costs more at a greater charge, by these energies it never takes that charge with the Fermi level in the gap. For a lower form of Se on Mg (4−) there is only a rough estimate from PBEsol, by which it would pin the Fermi level later. Around the Mg vacancy (2−), its nearest Se (at first 2.58 Å away) moves about 0.05 Å inwards, and its 3 nearest Te (at first 2.78 Å away) move about 0.15 Å inwards.", "HSE06 often falls short in a gap this wide. DD-RSH-CAM, a hybrid whose exact exchange follows the crystal's screening in r²SCAN, puts the band edges 3.9 eV apart, by our DFT code and without spin–orbit coupling. With its edges in place of HSE06's, the same defects would give a p-type limit of 0.68 eV and an n-type limit of 0.05 eV. In our tests on four oxides and nitrides, published n-type limits lay within about 0.2 eV of DD-RSH-CAM's, and three p-type ones between the two hybrids'.", "Te on Mg (4+) and Te on Mg (3+) are left out, since each doesn't hold that charge here, and takes electrons from the valence band or from distant atoms. Whether a defect holds a charge was tested only in PBEsol or r²SCAN, so a state that is left out might be held with the Fermi level between r²SCAN's band edge and HSE06's."]}, "run_times": {"this_property": ["Our DFT code, r²SCAN single point, 2 runs (12 atoms): 9 s (3×3×3 k-mesh) and 24 s (5×5×5 k-mesh) on 4 vCPUs (AMD EPYC).", "Our DFT code, r²SCAN single point with band energies (12 atoms, 3×3×3 k-mesh, bands at 72 k-points): 13 s on 16 vCPUs (AMD EPYC).", "Our DFT code, r²SCAN single point with band energies (12 atoms, 3×3×3 k-mesh, bands at 13 k-points): 17 s on 4 vCPUs (AMD EPYC).", "Our DFT code, HSE06 single point with band energies (12 atoms, 20 k-points, bands at 2 k-points): 1.7 min on 16 vCPUs (AMD EPYC).", "Our DFT code, r²SCAN single point with band energies (12 atoms, 4×4×4 k-mesh, bands at 4 k-points): 24 s on 4 vCPUs (AMD EPYC).", "Our DFT code, r²SCAN DFPT Γ-point phonons, permittivity and Born charges with their ground state (12 atoms, 3×3×3 k-mesh, further k-points of its own for the field's response): 80 s on 16 vCPUs (AMD EPYC).", "pydefect, finite-size charge corrections, 134 runs: 2 to 3 s each on 4 vCPUs, summing to 5.5 min.", "Our DFT code, r²SCAN DFPT permittivity and Born charges with their ground state (12 atoms, 36 k-points, further k-points of its own for the field's response): 5.5 min on 4 vCPUs (Intel Xeon Platinum 8488C).", "Our DFT code, RPA@r²SCAN dielectric matrix at one q-point with its ground state (12 atoms, 1 k-point, 1,538 empty bands, 150 eV screening cutoff): 24 s on 16 vCPUs (AMD EPYC).", "Our DFT code, DD-RSH-CAM single point (12 atoms, 3×3×3 k-mesh): 84 s on 16 vCPUs (AMD EPYC).", "Our DFT code, DD-RSH-CAM's screened stand-in single point with band energies (12 atoms, 3×3×3 k-mesh, bands at 3 k-points): 2.4 min on 16 vCPUs (AMD EPYC).", "Its runs, timed or not, include those on the perfect crystal, and any on an element, but not those behind its hull of competing phases."]}}